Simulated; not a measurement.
{"formula": "GaAlN2", "space_group": "P-4m2", "property": "point defect", "of": {"defect": "interstitial N"}, "method": {"name": "r²SCAN supercell at one k-point, searched from several starting structures in PBEsol, relaxed in VASP, given its energies by single points in our DFT code, corrected for its size, and set against HSE06's band edges", "program": "VASP 6.6.1 for the supercells' structures, with our DFT code for their energies, our DFT code for the band edges and the permittivity, and pydefect 0.10.1 for the correction", "known_error": "This sort of defect wasn't checked systematically, but donors' levels deeper than 0.1 eV were 0.4 eV from measured ones on average, and anion vacancies' 0.6 eV; formation energies were 0.5 eV off for Schottky and Frenkel pairs, nearly all in halides, and a like calculation of neutral oxygen vacancies was 0.8 eV off. All those tests but the oxygen vacancies' had VASP's energies for the supercells, and not our DFT code's. The cells weren't relaxed again in our DFT code, which would usually change the energies only slightly. A capture's relaxation and emission peak are more sensitive to that."}, "notes": ["Charges from +3 to −3 were calculated, in a supercell of 72 atoms whose images lie 9.9 Å apart. There, at one mean-value k-point, away from Γ, VASP relaxed 25 defect structures with PBEsol, and then, with r²SCAN, the best at each charge that the defect held. A relaxation stops, often at its first step in the second functional, once it is predicted to gain under 4 meV more in the first or 8 meV in the second, and that gain is counted. One that runs out of steps may have up to 50 meV left. The size correction (after Kumagai and Oba) uses a static permittivity of 8.8 to 8.9 by axis.", "N₂ is taken as no richer than at 1000 K and 1 bar, and all else is at 0 K.", "The remaining notes are on the crystal's structure and ground state.", "The gap in r²SCAN is typically 20 to 30% too narrow, by our tests."], "caution": "Some of these results are doubtful; see the notes after them.", "structure": {"cell": {"a": 3.139, "c": 4.423}, "sites": [["Ga", "1a", 0, 0, 0], ["Al", "1c", 0.5, 0.5, 0.5], ["N", "2g", 0, 0.5, 0.2609]], "relaxed_in": "r²SCAN", "starting_structure": "a calculated one from the Open Quantum Materials Database"}, "values": {"host_band_gap_eV": 4.17, "stable_charges": [3, 2, 1, 0, -1], "further_charges_may_be_stable": true, "transition_levels": [{"charges": "+3/+2", "above_valence_band_eV": 0.05, "below_conduction_band_eV": 4.11}, {"charges": "+2/+1", "above_valence_band_eV": 0.61, "below_conduction_band_eV": 3.56}, {"charges": "+1/0", "above_valence_band_eV": 2.1, "below_conduction_band_eV": 2.07}, {"charges": "0/-1", "above_valence_band_eV": 3.13, "below_conduction_band_eV": 1.03}], "formation_energy_with_fermi_level_at_valence_band_top_eV": {"+3": 2.98, "+2": 3.03, "+1": 3.64, "0": 5.73, "-1": 8.87}, "formation_energy_with_fermi_level_in_mid_gap_eV": 5.72, "growth_for_these_energies": {"favours_the_defect": "most", "chemical_potentials_from_elements_at_0_K_eV": {"N": -1.03}, "in_equilibrium_with": ["the phases into which the crystal would decompose, in its place", "N₂ gas at 1000 K and 1 bar"]}, "opposite_growth": {"chemical_potentials_from_elements_at_0_K_eV": {"N": -1.31}, "in_equilibrium_with": ["the phases into which the crystal would decompose, in its place", "elemental Ga", "solid GaN from the Materials Project"], "adds_to_formation_energy_eV": 0.28}, "unpaired_electrons": {"+3": 0, "+2": 1, "+1": 2, "0": 1, "-1": 0}, "capture_of_a_carrier": {"charge_before": 0, "captures": "hole", "zero_phonon_line_eV": 2.1, "relaxation_energy_eV": 1.17, "mean_phonon_energy_meV": 83, "huang_rhys_factor": 14.1, "classical_barrier_to_nonradiative_capture_eV": 0.18, "emission_peak_if_radiative_eV": 0.92, "emission_width_at_300_K_eV": 0.77}}, "ground_state": {"method": "r²SCAN", "program": "our DFT code", "energy_above_hull_meV_per_atom": 16, "magnetic_order": "none"}, "notes_on_the_results": {"notes": ["Aligned by the mean electrostatic potential, HSE06's valence-band top lies 0.62 eV below r²SCAN's, and its conduction-band bottom 0.18 eV above r²SCAN's, whose gap is 3.37 eV with the supercell's settings. Unless it is said below, a deep level stays put while those edges move, so its depth changes by that edge's shift.", "The formation energies and levels are from single points in our DFT code with r²SCAN, at the same k-point, on the structures that VASP relaxed: the perfect cell's and the defect's at charges of +3, +2, +1, 0, −1, −2 and −3. The elements' energies are our DFT code's too, as the chemical potentials are. The structures, the spins, the orbitals that decide which states count and the relaxation that follows a capture are VASP's. So are r²SCAN's own gap and band edges above.", "At a charge of −1, it has 1 N at 1.52 Å and 1 Al at 1.75 Å, and one N atom has moved 0.8 Å away from it. At a charge of 0, with one unpaired electron and 61% of the atoms' spin on one N, it has 1 N at 1.39 Å. At a charge of +1, with two unpaired electrons and 77% of the atoms' spin on two N, it has 1 N at 1.28 Å. At a charge of +2, with one unpaired electron and 78% of the atoms' spin on two N, it has 1 N at 1.21 Å. At a charge of +3, it has 1 N at 1.15 Å.", "These energies put the crystal 16 meV per atom above its competing phases of other formulas, which is within the functional's error, so it is taken as level with them, which narrows the chemical potentials' range or fixes them. From its element at 0 K, whatever else that would form, it costs 1.03 eV less.", "At a charge of 0 the defect can capture a hole from the valence-band top, which frees 2.10 eV. The atoms then move, by 3.5 amu^½ Å in mass-weighted distance, and give 1.17 eV to phonons, so the emission peaks at 0.92 eV. Of that relaxation, 0.19 eV is the correction for the cell's size, mostly for the ions' polarisation beyond it. The motion and its forces are only those within the cell. By the forces that set off that motion, the phonons' mean energy is 83 meV, and so the Huang–Rhys factor is 14. That makes the band 0.74 eV wide at half its height in the cold, and 0.77 eV at 300 K. The two states' parabolas cross 0.18 eV up, which is the classical barrier to capture without light. Any error in HSE06's gap passes into these energies. Stiff modes rule the phonons' mean energy, so the Huang–Rhys factor is a lower bound. In our tests in GaN, this method's emission peaks were 0.15 to 0.9 eV too low.", "That near the valence-band top, and at so high a charge, (+3/+2) may not lie in the gap at all, given the error of the correction for the cell's size. The search stops at a charge of +3, though the defect has more electrons to lose. So a level may be missing, and the formation energy too high where the Fermi level is low.", "With the Fermi level at the valence-band top, the formation energy is 14.21 eV at a charge of −2 and 18.38 eV at −3. By these runs those charges are never stable, and in a larger cell the defect may not keep them.", "The size correction reaches 2.3 eV, so the energy at a charge of +3 is less sure. The level (+3/+2) lies inside r²SCAN's own valence band, and would leave the gap if it moved with that edge to HSE06's. The level (+2/+1) lies inside r²SCAN's own valence band, and would leave the gap if it moved with that edge to HSE06's. Each charge's spin was chosen at a k-point that splits degenerate levels, and in PBEsol unless another came close there, so a higher one may be the true one. Only its likeliest places were calculated, so a lower one may have been missed. Only the nearest neighbours are listed, so longer bonds may be left out. HSE06 often makes so wide a gap too narrow, by a few tenths of an eV or, in the widest, by over 2 eV, so levels may lie further from one edge or both than is given, and one just inside the true gap may be missed. The edges' error also passes into the formation energies of charged states, and of those with a shallow or localised carrier.", "The remaining notes are on the crystal's structure and ground state.", "Another structure of this formula, one from the Materials Project in space group P3m1, lies 8 meV per atom below the crystal."]}, "run_times": {"this_property": ["Our DFT code, r²SCAN single point (4 atoms, 192 k-points): 4 s on 4 vCPUs (Intel Xeon).", "Our DFT code, HSE06 single point with band energies (4 atoms, 108 k-points, bands at 1 k-point): 6 s on 16 vCPUs (Intel Xeon).", "Our DFT code, r²SCAN single point with band energies (4 atoms, 567 k-points, bands at 4 k-points): 5 s on 4 vCPUs (Intel Xeon).", "Our DFT code, r²SCAN DFPT Γ-point phonons, permittivity and Born charges with their ground state (4 atoms, 192 k-points, further k-points of its own for the field's response): 11 s on 4 vCPUs (AMD EPYC).", "pydefect, finite-size charge corrections, 32 runs: 2 to 4 s each on 4 vCPUs (AMD EPYC), summing to 72 s.", "Our DFT code, r²SCAN single point, 8 runs (1 k-point): from 41 s (73 atoms, charged cell) to 98 s (73 atoms, spin-polarised, charged cell) on 4 vCPUs (Intel Xeon), summing to 8.0 min.", "Its runs, timed or not, include those on the perfect crystal, and any on an element, but not those behind its hull of competing phases."]}}